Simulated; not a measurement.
{"formula": "In2MoO6", "space_group": "P4_2/mnm", "property": "point defect", "of": {"defect": "interstitial In"}, "method": {"name": "DD-RSH-CAM supercell at one k-point, with the atoms held where r²SCAN left them after a search in PBEsol, and corrected for its size", "program": "VASP 6.6.1, with our DFT code for the band gap and the permittivities, and pydefect 0.10.1 for the correction"}, "notes": ["Charges from +3 to +1 were calculated, in a supercell of 72 atoms whose images lie 9.6 Å apart. There, at one mean-value k-point, away from Γ, VASP relaxed seven defect structures with PBEsol, and then, with r²SCAN, the best at each charge that the defect held. A relaxation stops, often at its first step in the second functional, once it is predicted to gain under 4 meV more in the first or 8 meV in the second, and that gain is counted. One that runs out of steps may have up to 50 meV left. The size correction (after Kumagai and Oba) uses a static permittivity of 38 to 40 by axis.", "Each charge's spin was chosen at a k-point that splits degenerate levels, and in PBEsol unless another came close there, so a higher one may be the true one. Only its likeliest places were calculated, so a lower one may have been missed. Only the nearest neighbours are listed, so longer bonds may be left out.", "The remaining notes are on the crystal's structure and ground state.", "The gap in r²SCAN is typically 20 to 30% too narrow, by our tests."], "caution": "Some of these results are doubtful; see the notes after them.", "structure": {"cell": {"a": 4.815, "c": 9.549}, "sites": [["In", "4e", 0, 0, 0.3354], ["Mo", "2a", 0, 0, 0], ["O", "4f", 0.2827, 0.2827, 0], ["O", "8j", 0.3118, 0.3118, 0.3505]], "relaxed_in": "r²SCAN", "starting_structure": "a calculated one from the Alexandria database"}, "values": {"host_band_gap_eV": 3.11, "stable_charges": null, "transition_levels": [{"charges": "+3/+2", "above_valence_band_eV": 2.42, "below_conduction_band_eV": 0.69}, {"charges": "+2/+1", "above_valence_band_eV": null, "below_conduction_band_eV": null}, {"charges": "+1/0", "above_valence_band_eV": null, "below_conduction_band_eV": null}]}, "ground_state": {"method": "r²SCAN", "program": "our DFT code", "energy_above_hull_meV_per_atom": 79, "magnetic_order": "none"}, "notes_on_the_results": {"notes": ["VASP then ran DD-RSH-CAM on two of the defect's structures and on the perfect cell, with the atoms held. Those are the states that were stable in r²SCAN or might become so, and the hybrid hasn't tested any other charge. The valence-band top is the perfect cell's highest level, moved by r²SCAN's step from its k-point to the true top, and the gap of 3.1 eV is DD-RSH-CAM's by our DFT code. DD-RSH-CAM's share of exact exchange falls from 100% at short range to 17% at long range, which is the inverse of the crystal's electronic permittivity, and is half way between at 0.3 Å. Where a band edge is made of d levels whose shell isn't full, DD-RSH-CAM's gap can be far too wide: by 1 to 3 eV in the monoxides from MnO to NiO (Liu et al., 2020, J. Phys.: Condens. Matter 32, 015502). In our tests it is 0.7 eV too wide in TiO₂, whose shell is empty, and in LiCoO₂, whose cobalt has no moment, it is 6.5 eV where HSE06 gives 4.2.", "As the Fermi level rises through the gap, the defect's charge seems to go from +3 to +2, then +1, then 0. (+3/+2) lies 2.42 eV above the valence-band top and 0.69 eV below the conduction-band bottom. (+2/+1) isn't settled: at a charge of +1, a further electron may well be held like the one before it, but this method can't show by how much. (+1/0) isn't settled: at a charge of +1, a further electron may well be held like the one before it, but this method can't show by how much. It isn't known whether the defect can turn negative.", "Counting from the valence-band top, the study from r²SCAN's energies, in HSE06's gap of 2.3 eV, has (+3/+2) at 2.00 eV; (+2/+1) not settled; (+1/0) not settled. That puts (+3/+2) 0.32 eV below HSE06's conduction-band bottom. That study's energy at a charge of +2 isn't plain r²SCAN's, whose self-interaction tends to spread a carrier. The trapped electron's energy is taken from its orbital, as calculated in the same structure without that carrier. Not all of that study's levels are settled.", "At a charge of +3, it has 6 O at 2.02 to 2.27 Å, and one In atom has moved 0.9 Å away from it. At a charge of +2, with one unpaired electron and 84% of the atoms' spin on one Mo, it has 6 O at 2.04 to 2.25 Å, and one In atom has moved 0.8 Å away from it.", "At a charge of +2, DD-RSH-CAM leaves a force of 0.9 eV/Å, net of any in the perfect cell, on an atom, so that state might gain up to some tenths of an eV by relaxing. With self-interaction taken out, the study in r²SCAN traps an electron 0.32 eV from the conduction-band bottom, at a charge of +2. Methods can differ by half an eV or more on such a carrier, even on one structure."], "on_the_method": {"known_error": "This sort of defect wasn't checked systematically, but donors' levels deeper than 0.1 eV were 0.4 eV from measured ones on average, and anion vacancies' 0.2 eV."}}, "run_times": {"this_property": ["Our DFT code, r²SCAN DFPT permittivity and Born charges with their ground state (18 atoms, 100 k-points, further k-points of its own for the field's response): 36 s on 16 vCPUs (AMD EPYC).", "Our DFT code, RPA@r²SCAN dielectric matrix at one q-point with its ground state (18 atoms, 4 k-points, 923 empty bands, 150 eV screening cutoff): 24 s on 16 vCPUs (AMD EPYC).", "Our DFT code, DD-RSH-CAM single point (18 atoms, 64 k-points): 58 s on 16 vCPUs (AMD EPYC).", "Our DFT code, r²SCAN single point (18 atoms, 75 k-points): 8 s on 4 vCPUs (Intel Xeon 6975P-C).", "Our DFT code, HSE06 single point (18 atoms, 64 k-points): 39 s on 16 vCPUs (AMD EPYC).", "Our DFT code, r²SCAN single point with band energies (18 atoms, 108 k-points, bands at 4 k-points): 12 s on 4 vCPUs (AMD EPYC).", "Our DFT code, r²SCAN DFPT Γ-point phonons, permittivity and Born charges with their ground state (18 atoms, 100 k-points, further k-points of its own for the field's response): 76 s on 16 vCPUs (AMD EPYC).", "pydefect, finite-size charge corrections, 17 runs: 2 to 4 s each on 4 vCPUs, summing to 44 s.", "Its runs, timed or not, include those on the perfect crystal, and the semilocal search for the defect's structures."]}}